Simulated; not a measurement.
{"formula": "TlLuSe2", "space_group": "R-3m", "property": "lattice thermal conductivity", "of": {"temperature_K": 600}, "method": {"name": "the phonons' Boltzmann equation with three-phonon, four-phonon and isotope scattering, and wave-like tunnelling between branches, on forces from r²SCAN+rVV10", "program": "The DFT code, phono3py 4.13 and FourPhonon 1.3, with our own scripts for the force constants", "known_error": "In our test of r²SCAN near 300 K on 7 crystals with such strongly damped phonons, it was typically a factor of 1.4 from the measured value, and mostly too low."}, "notes": ["The crystal is taken as perfectly ordered, and any mixing of its elements on one kind of site, as in a solid solution, would usually lower the conductivity, and greatly if their masses differ widely.", "The conductivity is a mean over directions, for the perfect lattice as it is at 0 K, whether or not that survives to this temperature.", "The force constants were fitted to the forces in 108 randomly displaced supercells, with Born charges found by perturbation theory with r²SCAN.", "The strongest bonds set the cubic forces' share, which says little of a loosely held atom.", "The carriers' medians are weighted by the heat that each mode carries, and that of the free path needn't be the product of the other two. These medians follow whichever modes still carry the heat, so more scattering can raise them.", "Branches are counted from the lowest at each wavevector.", "The phonons' mesh has 3,969 wavevectors, and a listed mode's share of the heat is that of all its equivalent wavevectors together. The modes nearest Γ also stand for the longer waves that the mesh misses, so their shares, and those of the lowest frequencies, depend on the mesh. The four-phonon rates are sampled at random, so the lifetime and share of a mode that is scattered mostly that way can be far off.", "Tunnelling between branches is in the conductivity, and is left out of the shares of the heat and of the medians.", "Wavevectors q are in the reciprocal axes of the conventional cell.", "The vibrations are calculated without spin–orbit coupling, which can shift them with such heavy atoms.", "The remaining notes are on the crystal's structure and ground state.", "The gap in r²SCAN+rVV10 is typically 20 to 30% too narrow, by our tests.", "With spin–orbit coupling a gap in r²SCAN+rVV10 is usually too narrow, so it needn't be nearer the real one than the gap without."], "caution": "Some of these results are doubtful; see the notes after them.", "structure": {"cell": {"a": 4.051, "c": 23.132}, "sites": [["Tl", "3a", 0, 0, 0], ["Lu", "3b", 0, 0, 0.5], ["Se", "6c", 0, 0, 0.234]], "relaxed_in": "r²SCAN+rVV10", "starting_structure": "a calculated one from the Materials Project"}, "values": {"conductivity_W_per_m_K": 0.72, "conductivity_by_axis_W_per_m_K": {"a": 0.79, "b": 0.79, "c": 0.58}, "isotopically_pure_conductivity_W_per_m_K": 0.73, "conductivity_in_100_nm_grains_W_per_m_K": 0.62, "conductivity_by_axis_within_one_100_nm_grain_W_per_m_K": {"a": 0.7, "b": 0.7, "c": 0.47}, "frequency_below_which_heat_is_carried_in_100_nm_grains_cm-1": {"50%": 51, "90%": 148}, "percent_of_heat_by_the_lowest_three_branches_in_100_nm_grains": 47, "lattice_thermal_diffusivity_mm2_per_s": 0.48, "isochoric_heat_capacity_MJ_per_m3_K": 1.5, "heat_carriers": {"median_free_path_nm": 3.9, "median_speed_km_per_s": 1.5, "median_lifetime_ps": 2.8, "percent_of_heat_capacity_that_carries_half_the_heat": 2.2}, "frequency_below_which_heat_is_carried_cm-1": {"50%": 38, "90%": 145}, "percent_of_heat_by_frequency_cm-1": {"0 to 20": 30, "20 to 40": 21, "40 to 60": 12, "60 to 80": 11, "80 to 100": 9, "100 to 120": 1, "120 to 140": 4, "140 to 160": 8, "over 160": 3}, "percent_of_heat_by_branch": {"1": 21, "2": 16, "3": 18, "4": 8, "5": 12, "6": 10, "7 to 12": 15}, "modes_that_carry_the_most_heat": [{"branch": 3, "at": "q = (1/21, 0, 0)", "equivalent_wavevectors": 6, "frequency_cm-1": 15, "speed_km_per_s": 3.3, "lifetime_ps": 28, "percent_of_heat": 4.8}, {"branch": 1, "at": "q = (0, 1/21, 1/3)", "equivalent_wavevectors": 6, "frequency_cm-1": 12, "speed_km_per_s": 1.8, "lifetime_ps": 60, "percent_of_heat": 3.0}, {"branch": 3, "at": "q = (0, 0, 1/3)", "equivalent_wavevectors": 2, "frequency_cm-1": 16, "speed_km_per_s": 3.2, "lifetime_ps": 43, "percent_of_heat": 2.8}, {"branch": 2, "at": "q = (1/21, 0, 0)", "equivalent_wavevectors": 6, "frequency_cm-1": 9, "speed_km_per_s": 2.1, "lifetime_ps": 30, "percent_of_heat": 2.0}, {"branch": 2, "at": "q = (1/21, 0, 1/3)", "equivalent_wavevectors": 6, "frequency_cm-1": 12, "speed_km_per_s": 1.9, "lifetime_ps": 36, "percent_of_heat": 1.9}, {"branch": 2, "at": "q = (1/21, 1/21, 1/3)", "equivalent_wavevectors": 12, "frequency_cm-1": 17, "speed_km_per_s": 2.0, "lifetime_ps": 20, "percent_of_heat": 1.9}, {"branch": 1, "at": "q = (1/21, 1/21, 1/3)", "equivalent_wavevectors": 12, "frequency_cm-1": 16, "speed_km_per_s": 1.8, "lifetime_ps": 22, "percent_of_heat": 1.8}, {"branch": 3, "at": "q = (0, 1/21, 1/3)", "equivalent_wavevectors": 6, "frequency_cm-1": 20, "speed_km_per_s": 3.0, "lifetime_ps": 13, "percent_of_heat": 1.7}], "heat_capacity_weighted_anharmonic_linewidth_percent_of_frequency": 7.0, "that_linewidth_without_four_phonon_scattering_percent": 3.4, "cubic_forces_at_classical_thermal_displacements_percent_of_harmonic": 29, "four_phonon_percent_of_heat_carrying_phonons_scattering": 32, "tunnelling_percent_of_conductivity": 14}, "ground_state": {"method": "r²SCAN+rVV10", "program": "dft", "energy_above_hull_meV_per_atom": 0, "magnetic_order": "none"}, "notes_on_the_results": {"notes": ["The conductivity would be 58% higher without four-phonon scattering, and unchanged in the relaxation-time approximation.", "Our own correction for the longest sound waves, which phono3py's mesh samples poorly, gives 8% of the conductivity.", "The grains' walls are taken to scatter every phonon. The conductivity in grains includes 0.10 W/(m K) of tunnelling, which was calculated again with the walls' scattering added to the modes' widths. The values by axis within one grain include tunnelling.", "Tunnelling isn't calculated again for the mean values without four-phonon scattering and with one isotope of each element, but is held at 0.10 W/(m K).", "By the fitted force constants, the lowest optical mode at Γ is 43 cm⁻¹, moving the atoms mostly perpendicular to c, with 62% of its kinetic energy on Tl, 25% on Lu and 14% on Se; and the lowest mode of the waves that double the cell, at q = (0, 0, 3/2), is 33 cm⁻¹, moving the atoms mostly perpendicular to c, with 99% of its kinetic energy on Tl. Under 40 cm⁻¹ the fit can be off by tens of cm⁻¹, and can hide a weak instability. A mode can be low because its atoms are heavy, so these shares needn't show which atom is held most loosely.", "At 600 K its phonons are strongly damped. Heat then also shifts their frequencies, which is left out, and can change the value by a third or more.", "A separate calculation of its harmonic spectrum, by frozen waves, found no imaginary mode at its own wavevectors."]}, "run_times": {"this_property": ["Drawing of randomly displaced supercells: 1 s on 4 vCPUs (Intel Xeon).", "r²SCAN+rVV10 single point, 46 runs: from 11 s (24 atoms, 12 k-points) to 31 s (32 atoms, 24 k-points) on 16 vCPUs, summing to 12 min.", "r²SCAN+rVV10 single point, 66 runs: from 14 s (16 atoms, 2×2×2 k-mesh) to 38 s (28 atoms, 8 k-points) on 4 vCPUs (AMD EPYC), summing to 29 min.", "r²SCAN DFPT permittivity and Born charges with their ground state (4 atoms, 196 k-points, further k-points of its own for the field's response): 59 s on 4 vCPUs (AMD EPYC).", "phono3py and FourPhonon, phonon Boltzmann transport with three-phonon scattering and randomly sampled four-phonon processes, after a fit of force constants to given forces (4 atoms, 3,969 three-phonon q-points): 5.2 min on 16 vCPUs (Intel Xeon).", "Together these used 6.6 vCPU-hours."]}}